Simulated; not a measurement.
{"formula": "V2AtBr5", "space_group": "C2", "property": "effective masses", "method": {"name": "r²SCAN+U+rVV10 without spin–orbit coupling or phonons, as the bare bands' conductivity masses, averaged over each edge's carriers at 300 K", "program": "The DFT code and BoltzTraP2 26.3.1"}, "notes": ["A carrier's mass is the harmonic mean over directions.", "The distance to the next band is the least at one k-point, among the states within 0.1 eV of the edge.", "The masses are averaged over magnetic domains.", "Spin–orbit coupling on its heavy atoms can change the masses markedly.", "The moments are held in their order, which a real crystal may have lost at 300 K. Another order, even of nearly the same energy, can halve or double a heavy mass.", "Values are capped at 50 mₑ. A heavier mass is only rough, and the interpolation's noise can make it far too light.", "These masses can depend strongly on the U, and with the same U two codes differed by a quarter in one of our tests. Real carriers in such a crystal may hop as small polarons, which are left out.", "The remaining notes are on the crystal's structure and ground state.", "Nearly all the compounds of At from which the hull is built are copies of like elements' compounds, so a missing competing phase is likelier than usual.", "Spin–orbit coupling, left out unless a result names it, is strong in At. In our r²SCAN tests it raised four astatides' formation energies by 0.2 eV per At atom, lowered KAtF₄'s by as much, and narrowed the astatides' gaps by up to 0.9 eV.", "The ground state's two gaps alone don't show whether spin–orbit coupling has inverted the bands.", "In our tests on five chlorides and bromides, the gap in r²SCAN with a U was up to 1.5 eV too narrow.", "With spin–orbit coupling a gap in r²SCAN+U+rVV10 is usually too narrow, unless the bands are inverted, so it needn't be nearer the real one than the gap without.", "r²SCAN+U+rVV10 can choose the wrong magnetic order, or give one to a crystal that really has none.", "With a U, an order of the d orbitals can distort a crystal far more than it really does."], "caution": "Some of these results are doubtful; see the notes after them.", "structure": {"cell": {"a": 11.356, "b": 6.805, "c": 6.29, "beta": 90.11}, "sites": [["V", "4c", 0.0003, 0, 0.7469], ["At", "2a", 0, 0.6566, 0], ["Br", "2b", 0, 0.2998, 0.5], ["Br", "4c", 0.153, 0.1431, 0.9915], ["Br", "4c", 0.1558, 0.8581, 0.4922]], "relaxed_in": "r²SCAN+U+rVV10 (U = 1 eV on V)", "starting_structure": "a guess, made by putting other elements into another crystal's structure, with its cell estimated from like compounds, by learned potentials and a fit to DFT's volumes"}, "values": {"electron_mass_mₑ": 16, "electron_masses_by_direction_mₑ": {"along b": 9.6, "normal to the bc plane": 15, "along c": "over 50"}, "electron_density_of_states_mass_mₑ": 10, "effective_density_of_conduction_states_at_300_K_per_cm3": 8e+20, "distance_to_the_next_conduction_band_of_its_spin_eV": 0.0, "hole_mass_mₑ": 3.7, "hole_masses_by_direction_mₑ": {"along b": 2.0, "along a": 4.0, "along c": 14}, "hole_density_of_states_mass_mₑ": 5.5, "effective_density_of_valence_states_at_300_K_per_cm3": 3.3e+20, "distance_to_the_next_valence_band_of_its_spin_eV": 0.05}, "ground_state": {"method": "r²SCAN+U+rVV10", "program": "dft", "energy_above_hull_meV_per_atom": 85, "magnetic_order": "antiferromagnetic"}, "notes_on_the_results": {"notes": ["Electrons: 9.64 mₑ along b, 14.7 normal to the bc plane and 85 along c, with a harmonic mean of 16.3. Their density-of-states mass, with all bands and valleys, is 10.0 mₑ. At the edge's own wavevector, the next band of its spin lies 0.13 eV higher. Among the states within 0.1 eV of the edge, that vertical distance falls to zero.", "The gap of these bands, 1.01 eV, is well under HSE06's, 1.93, but HSE06 can overstate the gaps of such compounds, so either may be the nearer.", "The magnetic cell is twice as large as the crystal's primitive cell. That folds the bands, so the next band can be the same one, brought from another wavevector.", "The remaining notes are on the crystal's structure and ground state.", "The crystal's relaxation began in space group Amm2 with 8 atoms in the primitive cell, and didn't keep that symmetry."], "on_the_method": {"known_error": "We have no test on magnets or on bands as narrow as its electrons' and holes', whose masses depend strongly on the functional and the U, and whose real carriers often hop as small polarons."}}, "run_times": {"this_property": ["r²SCAN+U+rVV10 single point with band energies, 7 runs (16 atoms, 90 k-points, spin-polarised): from 3.0 min (bands at 28 k-points) to 9.0 min (bands at 287 k-points) on 16 vCPUs, summing to 40 min.", "BoltzTraP2, band interpolation and Boltzmann transport (16 atoms, 14 bands, 604 irreducible k-points): 30 s on 4 vCPUs (AMD EPYC).", "Together these used 11 vCPU-hours."]}}